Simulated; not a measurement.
{"formula": "C12H15NO", "space_group": "P2_1", "property": "orbital make-up of the electronic states", "method": {"name": "r²SCAN+rVV10, with Löwdin's projections of the states", "program": "our DFT code", "known_error": "In our tests on 61 crystals, our DFT code and VASP agreed within 0.05 eV on a centre and 1 point on a share nine times in ten, but another choice of orbitals often changes a share by 10 to 60% of itself, and typically moves a centre by 0.1 eV, or by 0.3 for an early metal's d and 0.7 for a metal's p."}, "notes": ["Our DFT code projects the states on free atoms' orbitals, made orthogonal by Löwdin's method, and our own script averages over energy, so counts and shares are approximate.", "A shell's centre is the mean energy of the middle 80% of its filled states, over all its element's atoms, and its marks are the means around their 10% and 90% points. Its count includes its share of the bonds, so a formally empty shell has one too.", "What a shell has below the lowest energy that is counted, as in the 2s bands of N, O and F, is left out, so its count can be short.", "Energies are from the valence-band top, and states are counted down to −12 eV. A shell may have gaps between its marks, so its centre is a mean and needn't be a level. Weight in a distant band can pull a mark far out, and the centre too.", "The shares of the highest filled and the lowest empty state are means over any states that are degenerate with them. Those within 0.3 eV can differ, since a flatter band nearby can outweigh that state.", "The rest of the states lies in shells that aren't named, such as most elements' outer s, or in no orbital, as between the atoms.", "The remaining notes are on the crystal's structure and ground state.", "In a crystal of molecules, the gap in r²SCAN+rVV10 was typically 35 to 45% narrower than by G₀W₀ in our tests."], "values": {"filled_shells": {"C 2p": {"electrons_per_atom": 2.9, "centre_eV": -4.29, "lower_mark_eV": -8.6, "upper_mark_eV": -1.2}, "H 1s": {"electrons_per_atom": 0.7, "centre_eV": -4.74, "lower_mark_eV": -9.5, "upper_mark_eV": -1.8}, "O 2p": {"electrons_per_atom": 4.6, "centre_eV": -3.55, "lower_mark_eV": -6.8, "upper_mark_eV": -0.2}, "N 2p": {"electrons_per_atom": 3.5, "centre_eV": -2.64, "lower_mark_eV": -3.9, "upper_mark_eV": -1.7}}, "shares_within_0.3_eV_of_the_valence_band_top_percent": {"C 2p": 65, "O 2p": 30, "H 1s": 3, "the rest": 2}, "shares_within_0.3_eV_of_the_conduction_band_bottom_percent": {"C 2p": 54, "O 2p": 24, "H 1s": 15, "N 2p": 1, "the rest": 7}, "shares_of_the_highest_filled_state_percent": {"C 2p": 69, "O 2p": 26, "H 1s": 4, "the rest": 2}, "shares_of_the_lowest_empty_state_percent": {"C 2p": 56, "O 2p": 23, "H 1s": 14, "N 2p": 1, "the rest": 6}}, "structure": {"cell": {"a": 7.15, "b": 6.384, "c": 10.873, "beta": 101.88}, "sites": [["C", "2a", 0.0051, 0, 0.2555], ["C", "2a", 0.0424, 0.1048, 0.7673], ["C", "2a", 0.0999, 0.347, 0.9565], ["C", "2a", 0.108, 0.3244, 0.8155], ["C", "2a", 0.1131, 0.0417, 0.6495], ["C", "2a", 0.1581, 0.9882, 0.3482], ["C", "2a", 0.2792, 0.2405, 0.0301], ["C", "2a", 0.3246, 0.3538, 0.821], ["C", "2a", 0.3305, 0.0449, 0.6755], ["C", "2a", 0.367, 0.4072, 0.6039], ["C", "2a", 0.4069, 0.2665, 0.7118], ["C", "2a", 0.4234, 0.2645, 0.9474], ["H", "2a", 0.0339, 0.7844, 0.0257], ["H", "2a", 0.0464, 0.6543, 0.7789], ["H", "2a", 0.0555, 0.1473, 0.5717], ["H", "2a", 0.0613, 0.8854, 0.6188], ["H", "2a", 0.1136, 0.5958, 0.2482], ["H", "2a", 0.1062, 0.5126, 0.9806], ["H", "2a", 0.0979, -0.0089, 0.8416], ["H", "2a", 0.2155, 0.8408, 0.389], ["H", "2a", 0.2299, 0.1299, 0.3879], ["H", "2a", 0.2598, 0.0721, 0.043], ["H", "2a", 0.3331, 0.3059, 0.1234], ["H", "2a", 0.3558, 0.5222, 0.8321], ["H", "2a", 0.3871, -0.0115, 0.5959], ["H", "2a", 0.3869, 0.9417, 0.7553], ["H", "2a", 0.437, 0.7625, 0.2572], ["O", "2a", 0.4073, 0.7234, 0.0243], ["N", "2a", 0.3372, 0.5186, 0.5184]], "relaxed_in": "r²SCAN+rVV10", "starting_structure": "a measured one from the Crystallography Open Database"}, "ground_state": {"method": "r²SCAN+rVV10", "program": "our DFT code", "energy_above_hull_meV_per_atom": 173, "magnetic_order": "none"}, "notes_on_the_results": {"notes": ["The remaining notes are on the crystal's structure and ground state.", "Its volume ends 5% smaller than in the measured structure from which it began. The calculation leaves out thermal and zero-point expansion."]}, "run_times": {"this_property": ["Our DFT code, r²SCAN+rVV10 single point with density of states (58 atoms, 48 k-points, 432-point k-mesh for the density of states): 2.5 min on 16 vCPUs (AMD EPYC)."]}}